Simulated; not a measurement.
{"material": "ZrO2 with Ga on 6.25% of the cation sites and Ta on 6.25% of the cation sites, stress-free", "wanted": "its permittivity, stiffness and piezoelectric constants", "series": ["Fluorite oxides with 2 Ga on cation sites and 2 Ta on cation sites, in a cell of 32 formula units, stress-free: the host changes", "ZrO2 with 2 X on cation sites and 2 Ta on cation sites, in a cell of 32 formula units, stress-free: the element X changes", "ZrO2 with 2 Ga on cation sites and 2 X on cation sites, in a cell of 32 formula units, stress-free: the element X changes", "ZrO2 with n Ga on cation sites and n Ta on cation sites, in a cell of 32 formula units, stress-free: the number n changes"], "method": "Plane-wave PAW DFT in our DFT code, at 0 K, in a neutral periodic cell of 32 formula units, Zr28Ga2Ta2O64, with a smooth cutoff centred at 570 eV (510 in HSE06). Structures were searched with the learned potential PET-MAD, and relaxed on the forces of r²SCAN+rVV10. The cations are in one fixed quasi-random arrangement. The search for the tetragonal phase leans against forms in which Hf and Zr lose their eighth bond, so such a form can lie lower. The cell's edges are relaxed and its angles held, but for the monoclinic one. Values in r²SCAN, PBEsol, LDA and HSE06 are each relaxed again in that functional, on its own lattice. Gaps are between the last filled and the first empty level on four k-points that include Γ, after a search for lower electronic states. Optical permittivities and Born charges are by perturbation theory, on k-points that our DFT code refines. The ions' harmonic response, the stiffness and the Berry phases are by finite differences on the k-point (¼, ¼, ¼), and in HSE06 on those four points.", "definitions": "Permittivities are relative and at fixed strain, stiffnesses are at fixed field, and piezoelectric constants are the proper ones. All are those of one domain, with no part from moving walls, hopping defects or a change of phase. Axes 1, 2 and 3 are x, y and z, which lie along or near each cell's a, b and c. In the polar phase a is the long axis, and c points along the polarisation as counted from the fluorite structure. The tetragonal phase has a cell like the fluorite's, and its fourfold axis is that of its largest shift, which is usually a. d33f is along c, with the plane across it clamped. A mean is a third of the trace. The effective polar frequency is that at which one vibration with all the Born charges' strength would give the ions' part of the permittivity. The shifts are means along axis 3, for a field or a strain along it, and linearity is tested only there. Coordinations are Hoppe's effective ones.", "known_errors": ["Mean errors of r²SCAN+rVV10 against measurements at room temperature, with marks that were set beforehand: monoclinic and polar fluorites' static permittivity, 17% on 4 values (mark 25%); bulk yttria-stabilised zirconia's static permittivity, 21% on 4 values (mark 20%) and 44% on 1 change with doping, which misses; doped tetragonal and cubic films' static permittivity, 41% on 6 values (mark 25%), which misses; yttria-stabilised zirconia's optical permittivity, 9% on 1 value (mark 10%).", "For HfO2 and its alloys alone, the sizes were off by these amounts: static permittivity −31 to +145% (8 values).", "For ZrO2 and its alloys alone, the sizes were off by these amounts: static permittivity −11 to +27% (6 values); optical permittivity +9% (1 value).", "Laboratories differ by up to about half on these permittivities. Stiffnesses, piezoelectric constants, strained films and uncompensated vacancies weren't checked against measurements.", "Against denser k-meshes, in one or two doped cells, the semilocal permittivities, stiffnesses and e33 moved by 0.2% at most, and the shears' e by under 2%, but the one k-point splits tetragonal HfO2's two equal principal values by up to 6%.", "In 16 polar cells VASP, along our DFT code's patterns of shifts, differed on average by 2.9% in the ions' part of ε33, 3.7% in e33 and 0.6% in C33.", "In 3 doped hafnias, the standard deviation between two or three quasi-random arrangements was 0 to 2% in the monoclinic phase's mean static permittivity, 1 to 5% in the polar one's, 18 to 39% in the tetragonal one's and 7 to 43% in e33.", "In 5 doped zirconias, the standard deviation between two or three quasi-random arrangements was 0 to 1% in the monoclinic phase's mean static permittivity, 1 to 10% in the polar one's, 2 to 7% in the tetragonal one's and 3 to 32% in e33."], "doubts": ["Some of these results are doubtful; see the notes after them."], "phases": {"polar orthorhombic (Pca2₁)": {"mean_static_permittivity": {"r²SCAN+rVV10": 26.0, "r²SCAN": 27.3, "PBEsol": 27.3, "LDA": 25.4, "HSE06": 26.4}, "static_permittivity_11_22_33": {"r²SCAN+rVV10": [21.0, 28.1, 29.0], "r²SCAN": [21.3, 30.0, 30.7], "PBEsol": [22.3, 30.1, 29.5], "LDA": [21.1, 27.7, 27.4], "HSE06": [20.7, 29.0, 29.6]}, "mean_optical_permittivity": {"r²SCAN+rVV10": 5.05, "r²SCAN": 5.02, "PBEsol": 5.52, "LDA": 5.51, "HSE06": 4.68}, "e33_C_per_m2": {"r²SCAN+rVV10": -1.88, "r²SCAN": -1.81, "PBEsol": -1.74, "LDA": -1.91, "HSE06": -1.78}, "e31_C_per_m2": {"r²SCAN+rVV10": -2.45, "r²SCAN": -2.88, "PBEsol": -2.24, "LDA": -1.77, "HSE06": -3.01}, "e32_C_per_m2": {"r²SCAN+rVV10": -2.22, "r²SCAN": -2.27, "PBEsol": -2.04, "LDA": -1.96, "HSE06": -2.17}, "e15_C_per_m2": {"r²SCAN+rVV10": -0.36, "r²SCAN": -0.45, "PBEsol": -0.35, "LDA": -0.25, "HSE06": -0.51}, "e24_C_per_m2": {"r²SCAN+rVV10": 0.86, "r²SCAN": 0.88, "PBEsol": 0.91, "LDA": 0.91, "HSE06": 0.75}, "d33_pm_per_V": {"r²SCAN+rVV10": -2.5, "r²SCAN": -2.1, "PBEsol": -2.4, "LDA": -3.2, "HSE06": -2.0}, "d31_pm_per_V": {"r²SCAN+rVV10": -5.6, "r²SCAN": -8.4, "PBEsol": -5.1, "LDA": -2.6, "HSE06": -9.7}, "d32_pm_per_V": {"r²SCAN+rVV10": -3.3, "r²SCAN": -3.2, "PBEsol": -3.1, "LDA": -3.1, "HSE06": -2.6}, "d15_pm_per_V": {"r²SCAN+rVV10": -4.7, "r²SCAN": -7.0, "PBEsol": -4.8, "LDA": -3.0, "HSE06": -8.3}, "d24_pm_per_V": {"r²SCAN+rVV10": 11.0, "r²SCAN": 11.6, "PBEsol": 12.4, "LDA": 11.6, "HSE06": 9.5}, "d33f_pm_per_V": {"r²SCAN+rVV10": -4.98, "r²SCAN": -4.86, "PBEsol": -4.76, "LDA": -5.07, "HSE06": -4.65}, "C11_C22_C33_GPa": {"r²SCAN+rVV10": [325, 371, 378], "r²SCAN": [290, 369, 379], "PBEsol": [321, 360, 365], "LDA": [366, 379, 377], "HSE06": [278, 383, 391]}, "C23_C13_C12_GPa": {"r²SCAN+rVV10": [123, 93, 121], "r²SCAN": [123, 81, 106], "PBEsol": [123, 97, 123], "LDA": [130, 115, 146], "HSE06": [126, 75, 103]}, "C44_C55_C66_GPa": {"r²SCAN+rVV10": [80, 76, 112], "r²SCAN": [78, 66, 104], "PBEsol": [75, 72, 107], "LDA": [79, 83, 117], "HSE06": [81, 63, 104]}, "Hill_bulk_and_shear_moduli_GPa": {"r²SCAN+rVV10": [193, 100], "r²SCAN": [182, 95], "PBEsol": [192, 95], "LDA": [211, 102], "HSE06": [180, 96]}, "gap_eV": {"r²SCAN+rVV10": 4.2, "r²SCAN": 4.22, "PBEsol": 3.69, "LDA": 3.68, "HSE06": 5.39}, "lattice_constants_A": {"r²SCAN+rVV10": [5.273, 5.03, 5.063], "r²SCAN": [5.294, 5.042, 5.077], "PBEsol": [5.259, 5.023, 5.053], "LDA": [5.21, 4.988, 5.013], "HSE06": [5.28, 5.028, 5.063]}, "what_explains_them_in_r²SCAN+rVV10": {"volume_per_cation_site_A3": 33.57, "density_g_per_cm3": 6.306, "by_element": {"Ga": {"coordination": 5.5, "bond_A": 2.014, "bader_charge_e": 2.01, "mean_born_charge_e": 3.64, "shift_against_O_pm_per_MV_per_cm": 0.63, "shift_against_O_pm_per_percent_of_strain": -0.69}, "Zr": {"coordination": 6.6, "bond_A": 2.139, "bader_charge_e": 2.69, "mean_born_charge_e": 5.37, "shift_against_O_pm_per_MV_per_cm": 1.02, "shift_against_O_pm_per_percent_of_strain": -1.37}, "Ta": {"coordination": 6.4, "bond_A": 2.035, "bader_charge_e": 3.04, "mean_born_charge_e": 6.26, "shift_against_O_pm_per_MV_per_cm": 0.79, "shift_against_O_pm_per_percent_of_strain": -0.87}, "O": {"coordination": 3.3, "bond_A": 2.123, "bader_charge_e": -1.33, "mean_born_charge_e": -2.66}}, "largest_shear_stress_that_the_held_shape_leaves_GPa": 1.3, "anions'_mean_polar_shift_A": 0.258, "effective_polar_frequency_per_cm": 298, "ions'_part_of_the_permittivity_33": {"linear": 24.0, "between fields of ±1 MV/cm": 24.0}, "with_the_ions_clamped": {"e33_C_per_m2": 0.63, "C33_GPa": 434}, "ions'_part_of_e33_C_per_m2": {"linear": -2.51, "between strains of ±0.5%": -2.51}}}, "tetragonal (P4₂/nmc)": {"mean_static_permittivity": {"r²SCAN+rVV10": 54.9, "r²SCAN": 52.5, "PBEsol": 55.1, "LDA": 45.5, "HSE06": 52.6}, "static_permittivity's_principal_values": {"r²SCAN+rVV10": [18.0, 67.9, 78.7], "r²SCAN": [17.9, 56.0, 83.7], "PBEsol": [19.0, 69.3, 77.0], "LDA": [19.6, 51.1, 65.6], "HSE06": [17.9, 49.1, 90.8]}, "mean_optical_permittivity": {"r²SCAN+rVV10": 5.05, "r²SCAN": 5.01, "PBEsol": 5.53, "LDA": 5.55, "HSE06": 4.66}, "gap_eV": {"r²SCAN+rVV10": 4.31, "r²SCAN": 4.34, "PBEsol": 3.78, "LDA": 3.73, "HSE06": 5.53}, "lattice_constants_A": {"r²SCAN+rVV10": [5.23, 5.06, 5.066], "r²SCAN": [5.266, 5.073, 5.078], "PBEsol": [5.209, 5.05, 5.055], "LDA": [5.128, 5.011, 5.019], "HSE06": [5.252, 5.06, 5.066]}, "share_of_Hf_and_Zr_with_eight_bonds_of_those_that_vacancies_allow": {"r²SCAN+rVV10": 0.93, "r²SCAN": 0.75, "PBEsol": 0.96, "LDA": 1.0, "HSE06": 0.71}, "no_value": {"r²SCAN+rVV10": "It's unstable against some strain, so nothing that rests on its stiffness is given."}, "what_explains_them_in_r²SCAN+rVV10": {"volume_per_cation_site_A3": 33.51, "density_g_per_cm3": 6.317, "by_element": {"Ga": {"coordination": 4.0, "bond_A": 1.884, "bader_charge_e": 2.0, "mean_born_charge_e": 3.34, "shift_against_O_pm_per_MV_per_cm": 2.13}, "Zr": {"coordination": 6.4, "bond_A": 2.139, "bader_charge_e": 2.7, "mean_born_charge_e": 5.42, "shift_against_O_pm_per_MV_per_cm": 2.98}, "Ta": {"coordination": 5.9, "bond_A": 2.005, "bader_charge_e": 3.04, "mean_born_charge_e": 6.37, "shift_against_O_pm_per_MV_per_cm": 3.33}, "O": {"coordination": 3.0, "bond_A": 2.108, "bader_charge_e": -1.34, "mean_born_charge_e": -2.67}}, "largest_shear_stress_that_the_held_shape_leaves_GPa": 0.3, "anions'_mean_tetragonal_shift_along_a_b_c_A": [0.32, 0.02, 0.04], "effective_polar_frequency_per_cm": 194, "ions'_part_of_the_permittivity_33": {"linear": 72.6, "between fields of ±1 MV/cm": 70.7}}}, "monoclinic (P2₁/c)": {"mean_static_permittivity": {"r²SCAN+rVV10": 20.2, "r²SCAN": 20.5, "PBEsol": 21.1, "LDA": 20.1, "HSE06": 19.8}, "static_permittivity's_principal_values": {"r²SCAN+rVV10": [16.6, 21.2, 22.8], "r²SCAN": [17.0, 21.5, 23.2], "PBEsol": [17.4, 22.1, 23.9], "LDA": [16.5, 21.0, 22.7], "HSE06": [16.6, 20.5, 22.2]}, "mean_optical_permittivity": {"r²SCAN+rVV10": 4.89, "r²SCAN": 4.86, "PBEsol": 5.32, "LDA": 5.32, "HSE06": 4.52}, "Hill_bulk_and_shear_moduli_GPa": {"r²SCAN+rVV10": [181, 84]}, "gap_eV": {"r²SCAN+rVV10": 3.99, "r²SCAN": 4.05, "PBEsol": 3.46, "LDA": 3.44, "HSE06": 5.2}, "lattice_constants_A": {"r²SCAN+rVV10": [5.308, 5.11, 5.177], "r²SCAN": [5.34, 5.13, 5.172], "PBEsol": [5.299, 5.105, 5.168], "LDA": [5.241, 5.063, 5.139], "HSE06": [5.327, 5.124, 5.152]}, "what_explains_them_in_r²SCAN+rVV10": {"angles_deg": [90.0, 90.0, 98.9], "volume_per_cation_site_A3": 34.68, "density_g_per_cm3": 6.105, "by_element": {"Ga": {"coordination": 5.4, "bond_A": 2.005, "bader_charge_e": 2.02, "mean_born_charge_e": 3.69, "shift_against_O_pm_per_MV_per_cm": 0.84}, "Zr": {"coordination": 6.6, "bond_A": 2.135, "bader_charge_e": 2.68, "mean_born_charge_e": 5.3, "shift_against_O_pm_per_MV_per_cm": 0.58}, "Ta": {"coordination": 6.6, "bond_A": 2.04, "bader_charge_e": 3.04, "mean_born_charge_e": 6.34, "shift_against_O_pm_per_MV_per_cm": 0.58}, "O": {"coordination": 3.3, "bond_A": 2.122, "bader_charge_e": -1.33, "mean_born_charge_e": -2.63}}, "largest_shear_stress_that_the_held_shape_leaves_GPa": 0.8, "effective_polar_frequency_per_cm": 344, "ions'_part_of_the_permittivity_33": {"linear": 16.2, "between fields of ±1 MV/cm": 16.2}}}}, "changes": {"from": "ZrO2, stress-free", "the polar phase's mean static permittivity": {"r²SCAN+rVV10": 1.0, "r²SCAN": 1.5, "PBEsol": 0.9, "LDA": 0.9, "HSE06": 1.6, "methods_agree_on_the_sign": "yes"}, "the polar phase's e33, in C/m²": {"r²SCAN+rVV10": -0.22, "r²SCAN": -0.33, "PBEsol": -0.18, "LDA": -0.13, "HSE06": -0.37, "methods_agree_on_the_sign": "yes"}, "the polar phase's d33 with its plane clamped, in pm/V": {"r²SCAN+rVV10": -0.55, "r²SCAN": -0.96, "PBEsol": -0.47, "LDA": -0.31, "HSE06": -1.09, "methods_agree_on_the_sign": "yes"}, "the tetragonal phase's mean static permittivity": {"r²SCAN+rVV10": 6.2, "r²SCAN": -4.3, "PBEsol": 3.6, "LDA": 5.3, "HSE06": 0.3, "methods_agree_on_the_sign": "no"}, "the monoclinic phase's mean static permittivity": {"r²SCAN+rVV10": 0.4, "r²SCAN": 0.4, "PBEsol": 0.5, "LDA": 0.6, "HSE06": 0.6, "methods_agree_on_the_sign": "yes"}}, "r²SCAN+rVV10_structure_of_the_polar_phase": {"cell_A": [[10.546, 0.0, 0.0], [0.0, 10.06, 0.0], [0.0, 0.0, 10.126]], "fractional_positions": {"Ga": "0.9757 0.0014 0.9895; 0.4711 0.5047 0.4895", "Zr": "0.9830 0.9893 0.5034; 0.0145 0.7623 0.7568; 0.0154 0.7629 0.2477; 0.9868 0.4894 0.0001; 0.9903 0.4931 0.4993; 0.0163 0.2537 0.7483; 0.0156 0.2515 0.2461; 0.7622 0.9896 0.7522; 0.7681 0.9936 0.2472; 0.7387 0.7586 0.0008; 0.7332 0.7529 0.4999; 0.7673 0.4938 0.2529; 0.7320 0.2567 0.0060; 0.7376 0.2589 0.5017; 0.4899 0.9933 0.9967; 0.4865 0.9910 0.5029; 0.5122 0.7499 0.7437; 0.5159 0.7578 0.2503; 0.4845 0.4901 0.0046; 0.5158 0.2626 0.7487; 0.2648 0.9902 0.7546; 0.2661 0.9906 0.2469; 0.2365 0.7578 0.0011; 0.2330 0.7591 0.5015; 0.2684 0.4918 0.7479; 0.2629 0.4912 0.2510; 0.2327 0.2506 0.9984; 0.2385 0.2573 0.4987", "Ta": "0.7696 0.4892 0.7515; 0.5148 0.2649 0.2600", "O": "0.8605 0.8524 0.8704; 0.8831 0.8532 0.6236; 0.8631 0.8558 0.3720; 0.8951 0.8666 0.1180; 0.9303 0.5861 0.8185; 0.8146 0.5857 0.5809; 0.9315 0.5942 0.3258; 0.8188 0.5912 0.0744; 0.8575 0.3583 0.8714; 0.8934 0.3607 0.6261; 0.8630 0.3587 0.3755; 0.8855 0.3562 0.1237; 0.9303 0.0899 0.8227; 0.8167 0.0923 0.5772; 0.9278 0.0943 0.3289; 0.8187 0.0938 0.0721; 0.6130 0.8817 0.8716; 0.6338 0.8877 0.6226; 0.6150 0.8973 0.3727; 0.6412 0.8925 0.1222; 0.6865 0.6452 0.8160; 0.5653 0.6484 0.5663; 0.6834 0.6598 0.3204; 0.5701 0.6563 0.0711; 0.6175 0.3970 0.8797; 0.6573 0.3817 0.6424; 0.6011 0.3931 0.3889; 0.6317 0.3907 0.1368; 0.6757 0.1507 0.8356; 0.5704 0.1565 0.5745; 0.6789 0.1691 0.3166; 0.5637 0.1607 0.0861; 0.3639 0.8555 0.8741; 0.3844 0.8566 0.6250; 0.3655 0.8609 0.3742; 0.3949 0.8574 0.1222; 0.4320 0.5906 0.8274; 0.3179 0.5944 0.5718; 0.4308 0.5912 0.3208; 0.3170 0.5866 0.0737; 0.3650 0.3541 0.8747; 0.3985 0.3678 0.6187; 0.3655 0.3527 0.3691; 0.3908 0.3480 0.1295; 0.4336 0.0913 0.8200; 0.3191 0.0917 0.5725; 0.4375 0.1038 0.3210; 0.3186 0.0855 0.0665; 0.1079 0.8979 0.8890; 0.1331 0.8935 0.6315; 0.1130 0.8949 0.3791; 0.1509 0.8760 0.1375; 0.1812 0.6599 0.8210; 0.0659 0.6598 0.5753; 0.1801 0.6554 0.3272; 0.0678 0.6527 0.0726; 0.1127 0.3911 0.8728; 0.1419 0.3914 0.6226; 0.1140 0.3903 0.3723; 0.1366 0.3860 0.1225; 0.1841 0.1598 0.8180; 0.0683 0.1578 0.5701; 0.1838 0.1571 0.3200; 0.0674 0.1447 0.0707"}}, "notes_on_the_results": {"doubts": ["In r²SCAN and HSE06 the tetragonal cell has distorted with the cell's own period, and only 71 to 75% of the Hf and Zr that could have eight bonds keep them. That can halve its permittivity. The other methods are in a less distorted form.", "In r²SCAN+rVV10 the tetragonal cell would deform if it were wholly free, so its permittivity is only that of a held cell. The other methods weren't tested for that."]}, "run_times": ["one phase's search with PET-MAD, and its r²SCAN+rVV10 relaxations in our DFT code, 6 runs (96 atoms): 215 to 582 s each on 8 vCPUs (AMD EPYC).", "r²SCAN+rVV10 relaxations and responses to fields and strains, for 3 phases, in our DFT code (96 atoms): 2,941 s on 16 vCPUs (AMD EPYC).", "the phases relaxed again in r²SCAN, in our DFT code, with steps from PET-MAD (96 atoms): 210 s on 8 vCPUs (AMD EPYC).", "r²SCAN relaxations and responses to fields and strains, for 3 phases, in our DFT code (96 atoms): 2,113 s on 16 vCPUs (AMD EPYC).", "the phases relaxed again in PBEsol, in our DFT code, with steps from PET-MAD (96 atoms): 114 s on 8 vCPUs (AMD EPYC).", "PBEsol relaxations and responses to fields and strains, for 3 phases, in our DFT code (96 atoms): 1,273 s on 16 vCPUs (AMD EPYC).", "the phases relaxed again in LDA, in our DFT code, with steps from PET-MAD (96 atoms): 213 s on 8 vCPUs (AMD EPYC).", "LDA relaxations and responses to fields and strains, for 3 phases, in our DFT code (96 atoms): 1,140 s on 16 vCPUs (AMD EPYC).", "HSE06 relaxations and responses to fields and strains, for 3 phases, in our DFT code (96 atoms): 364 s on one H200."]}